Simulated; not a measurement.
{"film": "amorphous In–Ga oxide (In:Ga = 2:1)", "defect": "two H in an oxygen vacancy", "series": "Pairs of H in oxygen vacancies in amorphous In–Ga oxide (In:Ga = 2:1), from site to site", "method": "Plane-wave PAW DFT in our DFT code, at the one k-point (¼, ¼, ¼) and at the film's own fixed lattice. r²SCAN found the structures, with the middle of a smooth cutoff at 330 eV in the searches and then at 540 eV. HSE06, DD-PBE0 and HISS are single points at those structures, at 510 eV. DD-PBE0 has 1/ε∞ = 0.259 of exact exchange, by the film's calculated ε∞, and HISS is a double range-separated hybrid. An even number of electrons was relaxed without spin, and then tested for a lower magnetic state in r²SCAN, but in the hybrids only at saddles with a narrow gap. \"HSE06, relaxed\" is no single point, but has each structure converged again in HSE06. At each charge DFT relaxed starting structures about the site, and for a full shell that stayed there a learned potential proposed more. The lowest form at the site was taken, which needn't be the lowest in the cell. Where hops were searched, it then settled, step by step, into any lower minimum that it reaches with its electrons kept, either over less than 0.2 eV or, if that minimum is no hop away, by a way no higher than its lowest hop. Values are for the settled form unless they say otherwise. At charge 0 only forms with both H on metals were searched, and others may lie lower. At +2, which was searched less widely, the pair is H₂, or one H on metal with a hydroxyl near it. A formation energy has the Fermi level at the conduction edge, counts O from ½O₂ and H from ½H₂ at rest, and has Kumagai and Oba's correction for a charge's images. A level (q/q′) is the Fermi level at which those charges tie. Levels are counted from the same method's conduction edge in the perfect cell, with its atoms at rest, so a negative one is in the gap and a positive one in the band. That edge is at Γ, from a 2×2×2 mesh. Electrons that spread over more than a quarter of the atoms are the band's, and give no value. Atoms' shares and charges, lengths and harmonic wavenumbers are r²SCAN's. A free energy adds the ideal gas and three modes for each atom that comes or goes, and no other change in the film's vibrations or edges. To see whether the glass itself had relaxed, each full shell's form was undone, with any missing O put back in the best of up to 25 holes. A form one hop away wasn't, and may include such a gain. It's the end of one of the lowest few hops, and others may end lower. In, Ga and Zn count as bonded to O within 2.65, 2.35 and 2.5 Å, and to H within 2.45, 2.2 and 2.25. A bond to O is broken or made if it passes that by 0.15 Å on both sides. Coordinates are in Å from the O, the vacant site, the H or the middle of two H.", "film's_making": "The film is modelled by 8 cubic, periodic and stoichiometric cells of 180 atoms, with no surface and no hydrogen of their own. A learned potential cooled each from a melt, at 10 K/ps from 1,900 to 700 K, at no pressure. r²SCAN relaxed the cells to zero pressure, though a cube keeps a shear stress of about 1 GPa, and aged them: it put a vacancy (neutral, and +2) or a proton at each O, or a hydride beside each metal atom, relaxed, undid that and relaxed again, and kept any form that was over 0.04 eV lower with no O–O or metal–metal bond. A wider search can still find lower ones. A sputtered or ALD film isn't made so, and its structure may differ.", "known_errors": "At 34 sites r²SCAN's search was repeated with twice the effort and another seed. Of their 60 forms, 49 kept their energy within 0.05 eV. Seven came out lower, by up to 0.4 eV (about 30% of r²SCAN's gap), and four higher, by up to 0.75. Forms in five compositions were relaxed again in cells eight times as large, in r²SCAN at the lower cutoff and with no new search. Some bare vacancies then gave their electrons to the band, and fell by 0.4 to 1.5 eV (30% of r²SCAN's gap or more), so the small cell can hold forms that a film wouldn't. They were all three neutral ones whose filled level lay within 0.3 eV of the conduction edge, three of 13 from there to 0.7, and seven of nine at +1 within 0.6, but none of 13 deeper forms. With electrons kept at the defect, 39 levels moved by 0.05 eV (root mean square; 4% of that gap), and 81 formation energies by 0.06, but 20 others, in which more than five atoms move over 0.5 Å, by 0.18 (15%). At the same structures, 16 r²SCAN levels differed in VASP by 0.04 eV, and 40 formation energies by 0.07 (root mean squares; 3 and 5% of the gap). From each method's conduction edge, 29 levels lay on average 0.57 eV higher in r²SCAN than in the RPA with G₀W₀'s edge, and 0.40 higher in HSE06 (19 and 14% of G₀W₀'s gap). DD-PBE0's and HISS's differed from the RPA's by 2 and 5% of it (root mean squares), though their gaps are 17% wider.", "lab_check": "We found no measured thermodynamic level or formation energy of this defect in an amorphous film, so those and their trends with composition are unchecked. HSE06's gap of amorphous InGaZnO₄ is 21% under measured ones, and DD-PBE0's and HISS's are 8 to 9% over.", "cell": {"atoms": "In48 Ga24 O108", "side_Å": 13.2, "film's_density_g/cm³": 6.44}, "site": "cell 5, site 160 (InGa2), an O that was chosen at random, apart from its cell's others", "that_O_in_the_perfect_film": {"its_metals_(and_how_many_O_each_has)": "Ga at 1.85 Å (5 O), Ga at 1.87 Å (5 O), In at 2.30 Å (6 O)", "Bader_charge_e": -1.31, "electron's_potential_energy_over_the_mean_at_O_eV": 0.1, "atoms_within_3.5_Å_xyz": "O 0.00 0.00 0.00; Ga -1.61 0.49 0.78; Ga 0.94 -1.62 0.04; In 0.80 1.00 -1.92; O 2.26 -0.52 -1.03; O -0.01 -2.67 -1.19; O -2.35 1.68 -0.51; O -2.82 -1.01 -0.36; O -0.64 -0.18 -2.96; O -0.08 -2.72 1.40; O -1.39 2.09 1.82; O -2.08 -0.59 2.24; O 1.93 2.39 -0.63; In -1.74 -1.75 -2.01; In 3.21 0.90 0.31"}, "cell's_gap_eV": {"r²SCAN": 1.41, "HSE06": 2.38, "DD-PBE0": 3.16, "HISS": 3.32, "HSE06, relaxed": 2.33}, "calculated_static_permittivity_in_the_correction": 14.8, "charges": [{"charge": "+2", "starting_structures": "31, of which 1 went to another place or bonding", "hydrogen_is": "one H on metal and a hydroxyl", "hydrogen": [{"nearest_O_Å": 2.56, "its_metals": "Ga at 1.75 Å (4 O), Ga at 1.77 Å (4 O)", "other_H_Å": 3.894, "Bader_charge_e": -0.48}, {"nearest_O_Å": 1.014, "next_O_Å": 1.52, "between_those_O_Å": 2.53, "nearest_O's_metals": "Ga at 1.86 Å (5 O), Ga at 1.96 Å (6 O)", "other_H_Å": 3.894, "Bader_charge_e": 0.63}], "from_the_chosen_site_Å": 1.56, "film's_change": {"furthest_move": "O by 0.76 Å", "move_over_0.5_Å": "3 O", "bonds_broken": "2 In–O and 1 Ga–O", "bonds_made": "3 In–O and 1 Ga–O"}, "H's_wavenumbers_cm⁻¹": [2716, 1475, 1346, 988, 867, 675], "formation_energy_eV": {"r²SCAN": 1.84, "HSE06": 2.01, "DD-PBE0": 2.7, "HISS": 2.96, "HSE06, relaxed": 2.16}, "of_which_the_images'_correction_in_r²SCAN_eV": 0.3, "to_add_for_a_free_energy_eV": {"for its O, against 0.2 bar of O₂": {"100 °C": -0.39}, "for its H, against 0.05 bar of H₂": {"100 °C": 0.73}, "note": "Those two gases can't be in equilibrium together. In H₂, water sets a far lower potential for O, which wasn't calculated."}}, {"charge": "+1", "starting_structures": "2, of which 1 trapped their charge elsewhere in the film and 1 gave electrons to the conduction band", "no_form": "r²SCAN found none here, and the hybrids weren't tried."}, {"charge": "0", "starting_structures": "39", "hydrogen_is": "two H on metals", "hydrogen": [{"nearest_O_Å": 2.586, "its_metals": "Ga at 1.54 Å (4 O)", "other_H_Å": 2.259, "Bader_charge_e": -0.41}, {"nearest_O_Å": 2.546, "its_metals": "Ga at 1.67 Å (4 O), In at 2.06 Å (5 O)", "other_H_Å": 2.259, "Bader_charge_e": -0.47}], "from_the_chosen_site_Å": 0.42, "film's_change": {"furthest_move": "O by 0.58 Å", "move_over_0.5_Å": "1 O and 1 In", "bonds_broken": "2 In–O", "bonds_made": "2 In–O"}, "atoms_within_3.5_Å_xyz": "H 0.55 -0.55 0.82; H -0.55 0.55 -0.82; Ga 0.81 -1.68 -0.20; Ga -1.84 0.63 0.25; O 2.02 -0.44 -1.41; In 0.63 1.04 -2.43; O -2.16 -0.50 1.76; O -0.05 -2.33 -1.68; O -1.56 2.16 1.36; O 1.68 2.38 -1.00; In 2.97 0.92 -0.05; O -0.34 -2.98 0.96; O -2.95 -0.85 -0.79; O 2.89 -0.10 1.83; O -2.74 1.84 -0.91", "H's_wavenumbers_cm⁻¹": [1954, 1500, 931, 785, 694, 575], "formation_energy_eV": {"r²SCAN": 4.0, "HSE06": 3.77, "DD-PBE0": 3.76, "HISS": 3.76, "HSE06, relaxed": 3.88}, "to_add_for_a_free_energy_eV": {"for its O, against 0.2 bar of O₂": {"100 °C": -0.39}, "for its H, against 0.05 bar of H₂": {"100 °C": 0.63}, "note": "Those two gases can't be in equilibrium together. In H₂, water sets a far lower potential for O, which wasn't calculated."}}], "level_(+2/0)_from_the_conduction_edge_eV": {"r²SCAN": 1.08, "HSE06": 0.88, "DD-PBE0": 0.53, "HISS": 0.4, "HSE06, relaxed": 0.86}, "stable_charge_at_the_conduction_edge,_before_any_hop": {"r²SCAN": "+2", "HSE06": "+2", "DD-PBE0": "+2", "HISS": "+2", "HSE06, relaxed": "+2"}, "those_methods_agree_on_it": true, "notes": ["At charge +2, the film doesn't go back once the defect is undone, but in r²SCAN stays 0.05 eV over where it began.", "HSE06's relaxation of the perfect film moved an atom by 0.6 Å, so its formation energies may include a change of the film's own."], "note_on_the_runs": "A run of rough relaxations has up to four, with the time of all and the steps of the longest.", "run_times": ["rough r²SCAN relaxations of a search, in our DFT code, 23 runs (180 to 181 atoms): 71 to 679 s each on 8 vCPUs (AMD EPYC).", "relaxations with a learned potential, and not DFT, 2 runs (181 atoms): 7 s each on one shared H100.", "r²SCAN relaxation and single point, in our DFT code, 5 runs (180 to 181 atoms): 164 to 265 s each on 8 vCPUs (AMD EPYC).", "single points in HSE06, DD-PBE0, HISS, with the search for lower states, in our DFT code, 3 runs (180 to 181 atoms): 40 to 48 s each on one H200.", "HSE06 relaxation and single point, in our DFT code, 3 runs (180 to 181 atoms): 21 to 22 s each on one H200.", "r²SCAN force constants by finite differences, in our DFT code, 3 runs (180 to 181 atoms): 171 to 471 s each on 8 vCPUs (AMD EPYC).", "the molecule O₂ in each method, in our DFT code (2 atoms): 82 s on one H200.", "the molecule H₂ in each method, in our DFT code (2 atoms): 61 s on one H200.", "single points in r²SCAN, HSE06, DD-PBE0, HISS, with the search for lower states, in our DFT code (180 atoms): 133 s on one H200.", "single points in HSE06, with the search for lower states, in our DFT code (180 atoms): 39 s on one H200."]}